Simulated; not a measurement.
{"formula": "SrPdSn", "space_group": "Pnma", "property": "plasma frequency and Fermi velocity", "method": {"name": "r²SCAN", "program": "The DFT code and BoltzTraP2 26.3.1", "known_error": "In our tests on 28 metals, its plasma frequencies missed the measured ones by 13% in the median and were mostly too high, most of all in the magnets Fe and FeSn, at 1.7 and 2.6 times the measured."}, "notes": ["BoltzTraP2 interpolated the bands from 325 irreducible k-points. The sums over the Fermi surface are at 300 K, without spin–orbit coupling. The plasma frequency is Drude's, unscreened. All electrons are taken to have one mean free path λ, which isn't calculated. Correlations that make electrons heavier are left out."], "values": {"plasma_frequency_eV": 3.34, "rms_fermi_velocity_1e5_m_per_s": 5.34, "resistivity_times_mean_free_path_1e-16_ohm_m2": 24.7, "lowest_plasma_frequency_eV": 2.93, "highest_plasma_frequency_eV": 3.63, "resistivity_times_mean_free_path_along_best_axis_1e-16_ohm_m2": 20.7, "resistivity_times_mean_free_path_along_worst_axis_1e-16_ohm_m2": 32.1}, "structure": {"cell": {"a": 7.704, "b": 4.782, "c": 8.077}, "sites": [["Sr", "4c", 0.0229, 0.25, 0.1824], ["Pd", "4c", 0.301, 0.25, 0.8935], ["Sn", "4c", 0.1618, 0.25, 0.5749]], "relaxed_in": "r²SCAN", "starting_structure": "a calculated one from the Alexandria database"}, "ground_state": {"method": "r²SCAN", "program": "dft", "energy_above_hull_meV_per_atom": 19, "magnetic_order": "none"}, "notes_on_the_results": {"notes": ["The plasma frequency is 3.63 eV along b, 3.41 along c and 2.93 along a, with a root mean square of 3.34. On their own k-mesh, these sums have 0.37 states per eV and atom at the Fermi level.", "The resistivity times λ is 20.7 × 10⁻¹⁶ Ω m² along b, 23.7 along c and 32.1 along a, with a harmonic mean of 24.7.", "The remaining notes are on the crystal's structure and ground state.", "The crystal lies 19 meV per atom above another structure of this formula, one from Alexandria in space group P2_1/c."]}, "run_times": {"this_property": ["r²SCAN single point with band energies, 5 runs (12 atoms, 160 k-points): from 15 s (bands at 54 k-points) to 27 s (bands at 320 k-points) on 16 vCPUs, summing to 1.8 min.", "BoltzTraP2, band interpolation and Boltzmann transport, 3 runs (12 atoms, 8 bands): from 3 s (325 irreducible k-points) to 4 s (140 irreducible k-points) on 4 vCPUs (AMD EPYC), summing to 11 s.", "Together these used 30 vCPU-minutes."]}}